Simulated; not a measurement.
{"material": "amorphous SiO₂/largely crystalline HfO₂ with an oxide layer of 75% Sn and 25% Ge", "family": "dipole layers between amorphous silica and largely crystalline hafnia", "design": {"dopant": "Sn", "codopant": "Ge", "share": 25}, "added_cations_1e14_per_cm2": {"Ge": 1.81, "Sn": 5.44}, "method": "Learned potentials made this structure. NEP89 quenched the two films, and PET-MAD relaxed them, and then, with every mass set to 25 u, melted the middle of the stack at 5000 K, held it at 3200 K for 4.5 ps, cooled it to 1400 K in 9 ps and then to 100 K, and relaxed it. r²SCAN at 500 eV (PAW, Γ point, dipole correction) then relaxed it for up to 12 steps, towards 0.12 eV/Å. Atoms tagged 0 stayed where the potentials put them, and those tagged 2 moved as one body. The undoped stacks' and crystalline oxides' values were calculated beforehand in the DFT code, with the same PAW files. A threshold shift is the vacuum step of a blank, which is the same stack with a layer of HfO₂, less this stack's.", "check_against_measurements": "This method missed its check: for six elements, differences between mean shifts were 0.32 V off, where 0.25 was allowed and predicting no change gives 0.44. That supports a large change's direction, and not its size. The other quantities are unchecked. No measured shift was compared for Ge. No measured shift was compared for Sn.", "limits": "There is no silicon channel, gate metal or fixed charge, and the layer was put at the interface by hand. The potentials have no explicit long-range electrostatics. PET-MAD's energies favour large dipoles more than r²SCAN's do, so it probably exaggerates differences between layers. The slab's free faces can set its gap. The melt's height is fixed by an assumed volume for each oxide, which the added thickness mostly repeats.", "note": "This is one small glass. Its step scatters from glass to glass by 0.6 to 1.2 V, depending on the layer, so only the mean of many is a prediction. A state's shares are as the DFT code divides it among the atoms, and another division would give other shares.", "zero_of_the_shifts": "The blank only adds HfO₂ to HfO₂, which should shift nothing, yet its vacuum step lies 0.26 ± 0.05 V from that of the stack with no layer, for an unknown cause. So the zero of these shifts is unsure by about that much, and those from the blank were mostly more negative than the measured ones.", "threshold_shift_of_all_cells_V": {"mean": 0.03, "standard_error": 0.074, "cells": 123, "mean_from_the_stack_with_no_layer": 0.295}, "r2SCAN": {"vacuum_step_hafnia_less_silica_eV": -0.562, "slab_gap_eV": 2.589, "highest_filled_state_shares": {"O": 0.94, "Si": 0.0, "Hf": 0.06, "Ge": 0.0, "Sn": 0.0}, "lowest_empty_state_shares": {"O": 0.56, "Si": 0.03, "Hf": 0.04, "Ge": 0.01, "Sn": 0.36}, "threshold_shift_V": 0.108, "largest_force_left_eV_per_angstrom": 0.098, "dopants": {"Ge": {"effective_coordination_number": 4.33, "oxygen_bond_angstrom": 1.793, "share_of_its_oxygens_on_Si": 0.5, "share_of_its_oxygens_on_Hf": 0.38}, "Sn": {"effective_coordination_number": 4.9, "oxygen_bond_angstrom": 2.025, "share_of_its_oxygens_on_Si": 0.19, "share_of_its_oxygens_on_Hf": 0.73}}, "Si_O_Si_bridges": 43, "oxygens_on_one_Si": 10, "O_O_bonds": 0}, "structure_from_the_learned_potentials": {"cell_angstrom": [10.5, 10.5, 30.0], "elements": "O O Si Si Si O O O Si O O Si O O Si O Si O Si Si O O O O O Si O Si O O O O Si O Si Si O O Si O O O O Si O O O O O O Si O O Si O O O O O O Si O Si O Si Si O O O Si Si O O O O O O O Hf O O Hf O Hf O Hf Hf O Hf O Hf Hf O O Hf O O O Hf O O O O O O Hf O O Hf O O Hf O O Hf O Hf O Hf O Hf Hf Hf O Hf O Hf O O O Hf O O O O O O O O O Hf O O Hf O O Ge Sn Sn O O O O Sn Sn O O Sn O O O O O O O Sn Ge O", "tags": "111000111001100110111010000111100000001000100111101011110011111010111000221111211121221112211211222122211221112111112111122122111212121122111112111111111111111111111111", "positions_angstrom": [[4.984, 8.981, 10.715], [9.486, 0.397, 11.11], [0.102, 5.057, 12.918], [5.177, 0.056, 7.177], [10.236, 8.836, 7.563], [8.065, 0.122, 8.876], [7.523, 10.098, 15.911], [3.92, 0.913, 10.489], [6.561, 1.116, 12.658], [1.141, 4.42, 7.957], [4.697, 5.555, 5.996], [0.728, 1.358, 14.828], [8.558, 8.633, 13.682], [2.021, 5.082, 5.592], [1.091, 3.98, 6.39], [1.387, 5.459, 13.912], [6.226, 6.45, 13.342], [6.965, 6.523, 7.14], [8.976, 9.851, 9.998], [4.756, 4.99, 9.728], [1.378, 6.726, 9.692], [5.476, 10.496, 8.74], [8.248, 6.561, 9.63], [4.266, 1.364, 6.778], [8.49, 2.088, 7.147], [3.159, 6.142, 6.122], [2.283, 10.496, 5.806], [5.216, 10.483, 10.293], [9.373, 4.476, 13.836], [1.577, 2.118, 13.68], [4.966, 6.485, 10.29], [9.384, 10.019, 6.767], [2.674, 8.983, 6.32], [4.204, 9.258, 6.898], [2.622, 1.268, 6.79], [8.585, 3.684, 6.804], [8.774, 4.814, 7.984], [2.877, 6.382, 7.71], [2.408, 0.626, 9.947], [6.706, 0.15, 6.571], [2.934, 7.616, 5.438], [1.292, 8.655, 7.152], [2.147, 9.52, 10.032], [8.154, 0.487, 7.298], [1.854, 2.555, 6.212], [0.553, 8.497, 11.797], [3.163, 4.636, 9.62], [7.369, 6.391, 12.189], [5.362, 3.983, 10.801], [9.471, 7.399, 7.37], [4.998, 3.752, 12.348], [7.084, 4.106, 6.213], [8.481, 8.581, 10.999], [1.885, 2.75, 12.206], [6.46, 0.541, 11.167], [5.171, 7.548, 12.828], [10.009, 3.853, 5.957], [5.543, 4.683, 8.36], [5.785, 1.278, 16.458], [9.868, 6.131, 11.877], [8.552, 6.896, 11.2], [3.398, 3.388, 12.454], [1.648, 8.072, 10.705], [2.164, 1.002, 8.35], [4.502, 7.618, 11.364], [2.068, 5.464, 8.773], [1.542, 0.953, 16.167], [2.922, 7.541, 11.562], [6.048, 2.633, 12.744], [8.352, 6.4, 8.002], [6.032, 5.204, 6.886], [10.206, 9.215, 9.144], [9.295, 3.249, 22.917], [1.789, 10.109, 22.298], [7.282, 2.877, 18.251], [5.721, 0.423, 13.876], [7.396, 6.612, 19.396], [1.855, 6.835, 18.871], [3.232, 8.51, 22.747], [9.049, 4.64, 16.754], [4.501, 6.533, 18.787], [6.006, 10.018, 17.521], [9.874, 8.593, 24.562], [5.99, 3.428, 21.913], [1.82, 1.514, 24.223], [3.001, 1.473, 22.56], [8.478, 8.346, 19.049], [4.91, 5.606, 21.647], [8.436, 8.16, 15.543], [4.049, 3.291, 22.713], [8.606, 1.33, 22.712], [0.539, 10.435, 20.637], [10.263, 8.535, 20.225], [6.73, 4.666, 23.458], [5.976, 10.293, 21.566], [7.347, 2.861, 15.359], [9.686, 6.943, 22.676], [7.132, 7.656, 24.488], [5.857, 6.53, 23.536], [9.986, 1.681, 21.028], [9.8, 10.084, 22.422], [1.424, 3.465, 22.424], [1.901, 8.561, 24.377], [6.769, 2.141, 23.066], [7.523, 8.83, 20.868], [0.546, 6.836, 24.137], [1.643, 6.725, 22.438], [4.774, 1.572, 20.921], [5.845, 7.16, 20.543], [2.278, 5.017, 20.594], [1.812, 4.94, 24.446], [3.356, 8.564, 18.775], [7.44, 1.139, 20.864], [1.88, 8.448, 17.01], [8.492, 1.625, 19.284], [7.319, 6.728, 22.102], [8.64, 5.153, 22.678], [4.176, 0.276, 18.281], [0.683, 3.363, 20.443], [1.934, 5.263, 16.888], [0.741, 6.754, 20.573], [2.943, 5.086, 22.738], [0.432, 3.298, 24.118], [4.047, 6.529, 15.469], [8.302, 8.452, 23.083], [9.816, 1.333, 24.405], [0.799, 10.094, 17.377], [10.178, 5.108, 21.042], [10.165, 0.55, 18.806], [7.299, 10.246, 23.081], [3.02, 5.033, 18.691], [9.836, 5.124, 24.458], [2.065, 1.56, 20.725], [5.316, 8.301, 22.3], [7.5, 4.218, 20.805], [2.907, 8.132, 20.802], [3.862, 6.676, 23.798], [4.228, 10.434, 22.985], [7.142, 8.018, 17.279], [9.643, 3.391, 19.131], [8.219, 4.798, 18.65], [5.246, 9.013, 19.738], [4.126, 3.576, 15.69], [0.608, 10.183, 24.011], [10.007, 2.26, 15.41], [9.776, 6.45, 18.667], [6.992, 1.014, 15.033], [9.773, 9.748, 12.691], [3.555, 1.829, 19.272], [8.033, 1.043, 13.409], [10.0, 6.96, 15.514], [6.45, 5.119, 17.271], [2.011, 3.174, 18.852], [5.552, 6.813, 16.703], [0.59, 6.844, 17.121], [1.667, 1.66, 11.0], [7.638, 10.296, 18.631], [2.918, 5.005, 15.092], [6.789, 6.839, 14.857], [1.888, 9.978, 19.108], [5.359, 5.037, 13.295], [0.784, 3.918, 11.947], [9.674, 8.84, 17.283], [0.191, 10.434, 14.276], [4.652, 8.586, 17.093], [5.761, 3.268, 16.861], [8.987, 3.669, 15.341], [4.517, 3.495, 18.547]]}, "structure_after_r2SCAN": {"cell_angstrom": [10.5, 10.5, 30.0], "elements": "O O Si Si Si O O O Si O O Si O O Si O Si O Si Si O O O O O Si O Si O O O O Si O Si Si O O Si O O O O Si O O O O O O Si O O Si O O O O O O Si O Si O Si Si O O O Si Si O O O O O O O Hf O O Hf O Hf O Hf Hf O Hf O Hf Hf O O Hf O O O Hf O O O O O O Hf O O Hf O O Hf O O Hf O Hf O Hf O Hf Hf Hf O Hf O Hf O O O Hf O O O O O O O O O Hf O O Hf O O Ge Sn Sn O O O O Sn Sn O O Sn O O O O O O O Sn Ge O", "tags": "111000111001100110111010000111100000001000100111101011110011111010111000221111211121221112211211222122211221112111112111122122111212121122111112111111111111111111111111", "positions_angstrom": [[4.952, 8.854, 10.635], [9.464, 0.335, 11.132], [-0.068, 4.852, 12.834], [5.177, 0.056, 7.177], [10.236, 8.836, 7.563], [8.065, 0.122, 8.876], [7.3, 9.714, 15.768], [3.884, 0.797, 10.516], [6.51, 0.941, 12.584], [1.141, 4.42, 7.957], [4.697, 5.555, 5.996], [0.658, 1.177, 14.821], [8.509, 8.408, 13.598], [2.021, 5.082, 5.592], [1.091, 3.98, 6.39], [1.207, 5.228, 13.824], [6.118, 6.26, 13.218], [6.965, 6.523, 7.14], [8.957, 9.825, 9.992], [4.725, 4.885, 9.719], [1.335, 6.685, 9.674], [5.476, 10.496, 8.74], [8.203, 6.542, 9.608], [4.266, 1.364, 6.778], [8.49, 2.088, 7.147], [3.159, 6.142, 6.122], [2.283, 10.496, 5.806], [5.176, 10.374, 10.272], [9.188, 4.166, 13.667], [1.47, 1.994, 13.671], [4.948, 6.345, 10.346], [9.384, 10.019, 6.767], [2.674, 8.983, 6.32], [4.204, 9.258, 6.898], [2.622, 1.268, 6.79], [8.585, 3.684, 6.804], [8.774, 4.814, 7.984], [2.877, 6.382, 7.71], [2.382, 0.536, 9.926], [6.706, 0.15, 6.571], [2.934, 7.616, 5.438], [1.292, 8.655, 7.152], [2.122, 9.435, 9.987], [8.154, 0.487, 7.298], [1.854, 2.555, 6.212], [0.494, 8.428, 11.77], [3.128, 4.594, 9.604], [7.284, 6.283, 12.097], [5.257, 3.752, 10.706], [9.471, 7.399, 7.37], [4.908, 3.547, 12.258], [7.084, 4.106, 6.213], [8.439, 8.533, 10.967], [1.769, 2.604, 12.174], [6.46, 0.398, 11.092], [5.108, 7.438, 12.807], [10.009, 3.853, 5.957], [5.543, 4.683, 8.36], [5.558, 0.89, 16.315], [9.774, 6.009, 11.846], [8.494, 6.836, 11.178], [3.285, 3.261, 12.442], [1.6, 8.015, 10.692], [2.164, 1.002, 8.35], [4.449, 7.525, 11.344], [2.068, 5.464, 8.773], [1.441, 0.736, 16.162], [2.873, 7.473, 11.541], [5.971, 2.449, 12.679], [8.352, 6.4, 8.002], [6.032, 5.204, 6.886], [10.206, 9.215, 9.144], [8.992, 2.803, 22.666], [1.486, 9.663, 22.048], [7.026, 2.48, 18.063], [5.596, 0.193, 13.704], [7.141, 6.188, 19.203], [1.594, 6.41, 18.62], [2.928, 8.064, 22.496], [8.813, 4.344, 16.58], [4.246, 6.102, 18.55], [5.736, 9.6, 17.359], [9.57, 8.147, 24.311], [5.688, 2.978, 21.679], [1.516, 1.068, 23.972], [2.697, 1.027, 22.31], [8.211, 7.927, 18.86], [4.606, 5.161, 21.39], [8.242, 7.802, 15.4], [3.746, 2.845, 22.462], [8.303, 0.884, 22.462], [0.245, 10.001, 20.392], [10.002, 8.105, 20.017], [6.427, 4.22, 23.207], [5.672, 9.859, 21.33], [7.175, 2.499, 15.246], [9.383, 6.497, 22.425], [6.829, 7.21, 24.238], [5.554, 6.084, 23.286], [9.682, 1.244, 20.783], [9.497, 9.638, 22.171], [1.121, 3.019, 22.173], [1.597, 8.115, 24.126], [6.448, 1.683, 22.822], [7.244, 8.398, 20.649], [0.243, 6.39, 23.886], [1.34, 6.279, 22.188], [4.451, 1.121, 20.661], [5.552, 6.721, 20.308], [1.966, 4.601, 20.342], [1.509, 4.494, 24.196], [3.08, 8.151, 18.528], [7.129, 0.715, 20.624], [1.631, 8.055, 16.759], [8.22, 1.198, 19.064], [7.01, 6.289, 21.857], [8.336, 4.707, 22.427], [3.876, -0.171, 18.05], [0.391, 2.921, 20.193], [1.713, 4.84, 16.662], [0.443, 6.302, 20.315], [2.64, 4.64, 22.487], [0.128, 2.852, 23.867], [3.889, 6.091, 15.26], [7.999, 8.007, 22.832], [9.512, 0.887, 24.154], [0.565, 9.718, 17.124], [9.868, 4.664, 20.785], [9.906, 0.136, 18.552], [6.996, 9.8, 22.83], [2.758, 4.607, 18.474], [9.533, 4.678, 24.207], [1.762, 1.122, 20.467], [5.013, 7.855, 22.049], [7.221, 3.773, 20.58], [2.665, 7.694, 20.545], [3.558, 6.23, 23.548], [3.924, 9.988, 22.734], [6.901, 7.632, 17.133], [9.386, 2.955, 18.88], [7.967, 4.396, 18.478], [5.001, 8.591, 19.476], [3.956, 3.171, 15.458], [0.304, 9.737, 23.76], [9.888, 2.029, 15.348], [9.543, 6.046, 18.458], [6.812, 0.666, 14.946], [9.667, 9.636, 12.684], [3.244, 1.39, 19.013], [7.952, 0.769, 13.372], [9.792, 6.585, 15.288], [6.212, 4.714, 17.099], [1.745, 2.759, 18.612], [5.337, 6.41, 16.536], [0.358, 6.43, 16.892], [1.604, 1.509, 10.987], [7.386, 9.88, 18.44], [2.736, 4.597, 14.895], [6.652, 6.522, 14.748], [1.598, 9.532, 18.869], [5.275, 4.862, 13.132], [0.655, 3.737, 11.858], [9.441, 8.441, 17.086], [0.148, 10.232, 14.279], [4.412, 8.166, 16.857], [5.523, 2.873, 16.695], [8.785, 3.363, 15.178], [4.244, 3.058, 18.343]]}, "run_times": ["melt and quench of 2 cells with the learned potential PET-MAD, 64 runs (168 atoms): 3,478 to 8,667 s each on 4 vCPUs (AMD EPYC).", "r²SCAN relaxation, 128 runs (168 atoms): 98 to 833 s each on 16 vCPUs (AMD EPYC, Intel Xeon).", "HSE06 single point, 4 runs (168 atoms): 520 to 907 s each on 16 vCPUs (AMD EPYC, Intel Xeon)."]}